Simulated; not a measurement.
{"formula": "Pd5Pt4", "space_group": "I4/mmm", "property": "relaxed structure and formation energy", "method": {"name": "r²SCAN", "program": "dft", "known_error": "On alloys and other crystals with few anions or none in our tests, it missed measured formation enthalpies by 0.05 eV per atom and volumes by 1.5% on average. Its competing phases and elements may have used any of our builds. Put on one zero, their energies agreed within 0.13 meV per atom in nine of ten, but about one magnetic run in fifty ended in another state."}, "notes": ["A learned potential took the relaxation's first steps, and DFT finished it. No distortion of lower symmetry was looked for, except any that an order of spins or orbitals brings, so the crystal may be unstable against one.", "The values with spin–orbit coupling rest on a further run, with no atom moved. All the others leave it out.", "The hull is built from a list of measured and predicted phases of these elements, in the same method. Most of those were relaxed by a learned potential and then loosely by DFT, which in a few left the potential's cell as it was.", "In our tests the cohesive energies of 22 transition metals missed by 0.4 eV per atom on average, and a compound carries its elements' errors in proportion.", "The states at the Fermi level are averaged over about 0.1 eV.", "A label such as Pd1 counts that element's sites, in the structure's order.", "The formation energy is relative to fcc Pd (ferromagnetic in r²SCAN, unlike the real metal; the moments lower that metal by about 10 meV per Pd atom) and fcc Pt.", "Our list of phases has no other structure of this formula, so none was compared."], "caution": "Some of these results are doubtful; see the notes after them.", "values": {"formation_energy_eV_per_atom": 0.015, "energy_above_hull_meV_per_atom": 52, "cohesive_energy_eV_per_atom": 4.79, "band_gap_eV": 0.0, "states_at_fermi_level_per_eV_per_atom": 1.41, "unenhanced_sommerfeld_coefficient_mJ_per_K2_per_mol_of_atoms": 3.32, "density_g_per_cm3": 15.91, "volume_Å3_per_atom": 15.22, "magnetic_order": "none", "formation_energy_with_spin_orbit_eV_per_atom": 0.013, "band_gap_with_spin_orbit_eV": 0.0, "states_at_fermi_level_with_spin_orbit_per_eV_per_atom": 1.34, "dimensions_of_bonding": 3, "is_polar": false, "nearest_neighbours_Å": {"Pd–Pd": 2.71, "Pd–Pt": 2.71}, "neighbours": {"Pd1": "10 Pd (8 at 2.71 and 2 at 2.75 Å)", "Pd2": "6 Pd (2 at 2.71, 2 at 2.74 and 2 at 2.75 Å) and 4 Pt at 2.71 Å", "Pt": "4 Pd at 2.71 Å and 6 Pt (4 at 2.74 and 2 at 2.75 Å)"}, "lowest_mixture_of_other_formulas": [{"formula": "PdPt", "space_group": "R-3m", "share_of_atoms": 0.556, "formation_energy_eV_per_atom": -0.04, "structure_is_from": "the Materials Project"}, {"formula": "Pd5Pt3", "space_group": "R-3m", "share_of_atoms": 0.444, "formation_energy_eV_per_atom": -0.035, "structure_is_from": "Alexandria"}], "energy_above_that_mixture_meV_per_atom": 52}, "structure": {"cell": {"a": 9.976, "c": 2.753}, "sites": [["Pd", "2a", 0, 0, 0], ["Pd", "8h", 0.3341, 0.3341, 0], ["Pt", "8i", 0.3317, 0, 0]], "relaxed_in": "r²SCAN", "before_relaxation": {"source": "a calculated one from the Alexandria database", "space_group": "I4/mmm", "cell": {"a": 10.057, "c": 2.778}, "sites": [["Pd", "2a", 0, 0, 0], ["Pd", "8h", 0.334, 0.334, 0], ["Pt", "8i", 0.3319, 0, 0]]}}, "notes_on_the_results": {"notes": ["In a separate calculation of its elastic constants at 0 K, a strain lowered the structure's energy, so it came out mechanically unstable. These values are for it undistorted.", "The relaxed crystal is itself among the listed phases, one from Alexandria.", "No lower state came from starting with parallel or opposed spins. The first, coarse run had moments, which died in the relaxation."]}, "run_times": {"relaxation_and_ground_state": ["The learned potential PET-MAD, first guess at the structure, which DFT may not use (9 atoms): 11 s on 4 vCPUs (Intel Xeon).", "r²SCAN single point, 14 runs: from 7 s (9 atoms, 320 k-points, light settings) to 63 s (9 atoms, 375 k-points, spin-polarised, light settings) on 4 vCPUs, summing to 6.6 min.", "r²SCAN single point, 4 runs (spin-polarised, light settings): from 10 s to 48 s (both of those: 18 atoms, 160 k-points) on 16 vCPUs (AMD EPYC), summing to 95 s.", "r²SCAN relaxation, 2 runs (9 atoms): 24 s (648 k-points, 4 steps) and 47 s (375 k-points, spin-polarised, 5 steps) on 4 vCPUs (Intel Xeon).", "r²SCAN relaxation (9 atoms, 375 k-points, spin-polarised, 5 steps): 13 s on 16 vCPUs (AMD EPYC).", "r²SCAN single point with band energies (9 atoms, 375 k-points, bands at 159 k-points): 27 s on 4 vCPUs (AMD EPYC 9R45).", "r²SCAN single point with density of states (9 atoms, 135 k-points, 1,080-point k-mesh for the density of states): 18 s on 4 vCPUs (AMD EPYC).", "r²SCAN+SOC single point with density of states (9 atoms, 135 k-points, 1,080-point k-mesh for the density of states): 3 s on one H100 GPU.", "Together these used 64 vCPU-minutes and 3 s of an H100."]}}